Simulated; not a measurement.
{"material": "amorphous In₆₃Ga₂₉Sn₈ oxide", "nominal_atomic_percent": {"Ga": 11.42, "In": 24.8, "O": 60.63, "Sn": 3.15}, "how_its_cells_were_made": "The learned potential PET-MAD-S 1.6 cooled 6 melts of about 100 atoms (starting temperature 3400 to 3900 K) at 75 to 230 K/ps, with its pressure corrected to DFT's, to 45% of their starting temperature, and then to 300 K in a few ps. VASP, in r²SCAN+rVV10 without spin, then relaxed each glass's atoms and volume at 0 K. Springs kept the hot anions from pairing. So fast a quench leaves more disorder than a real glass has, and the composition may really crystallise or unmix.", "cell": "Number 6 of 6. One cell's values scatter about the glass's.", "atoms_in_the_cell": {"Ga": 11, "In": 25, "O": 62, "Sn": 4}, "structure": {"method": "A learned potential's quench, last relaxed in r²SCAN+rVV10 by our DFT code.", "cubic_cell_side_angstrom": 10.984, "positions_angstrom": {"Ga": [[6.81, 5.97, 8.13], [0.56, 8.66, 1.32], [8.95, 2.48, 5.3], [2.58, 4.4, 6.6], [10.29, 2.31, 0.61], [6.36, 4.87, 2.0], [9.69, 7.85, 3.61], [8.91, 8.03, 6.72], [3.17, 10.2, 7.6], [8.29, 0.27, 7.65], [10.76, 5.17, 5.84]], "In": [[1.93, 9.13, 4.8], [6.11, 9.33, 7.65], [4.5, 7.06, 5.56], [9.27, 8.15, 9.69], [0.36, 10.63, 9.41], [5.1, 1.72, 7.72], [3.74, 3.35, 1.57], [8.05, 0.24, 10.62], [7.07, 9.66, 4.35], [0.88, 1.54, 6.31], [1.36, 7.54, 7.76], [4.16, 0.72, 4.66], [9.3, 5.53, 1.33], [9.46, 3.42, 8.35], [10.0, 0.32, 3.07], [7.0, 1.76, 2.52], [4.64, 0.3, 10.48], [6.69, 8.02, 1.07], [5.49, 4.01, 4.87], [0.8, 5.3, 10.4], [1.49, 6.35, 3.11], [4.2, 4.78, 9.6], [7.04, 3.37, 10.51], [2.11, 0.53, 1.71], [3.35, 8.2, 10.24]], "O": [[5.47, 3.03, 9.23], [9.26, 6.06, 6.38], [8.35, 1.25, 4.04], [1.26, 5.7, 6.78], [7.65, 7.71, 8.15], [3.24, 10.12, 3.5], [10.27, 3.48, 6.38], [5.15, 6.37, 8.8], [5.45, 3.24, 2.88], [7.71, 3.81, 4.87], [2.0, 3.05, 5.51], [4.69, 10.84, 6.69], [8.91, 2.32, 10.1], [6.09, 5.74, 3.66], [6.67, 0.28, 8.65], [3.32, 1.7, 0.38], [0.75, 1.24, 10.79], [0.71, 10.1, 2.49], [6.36, 5.76, 6.33], [10.81, 9.18, 10.77], [7.76, 9.14, 10.78], [6.33, 1.14, 0.46], [2.21, 6.62, 9.47], [10.78, 1.65, 4.62], [10.7, 4.12, 0.88], [8.96, 6.1, 3.32], [2.07, 10.83, 6.05], [9.98, 6.36, 10.41], [0.35, 7.81, 4.59], [4.87, 2.34, 5.81], [3.19, 7.46, 3.86], [2.17, 7.75, 1.4], [3.83, 5.16, 5.54], [10.39, 8.29, 7.8], [9.3, 10.55, 9.02], [2.94, 8.32, 6.57], [10.7, 7.21, 2.05], [2.54, 4.07, 10.72], [4.7, 7.56, 0.71], [8.26, 7.87, 4.98], [7.83, 4.66, 8.93], [2.38, 4.51, 2.63], [7.76, 3.63, 1.53], [2.9, 1.85, 3.23], [8.44, 1.93, 7.04], [0.42, 1.94, 2.2], [3.34, 0.91, 8.81], [5.88, 8.68, 2.82], [4.59, 9.48, 9.1], [3.42, 9.99, 0.71], [5.24, 4.46, 0.52], [0.4, 3.77, 9.08], [1.94, 9.39, 8.81], [3.1, 3.56, 8.12], [8.06, 9.89, 6.48], [0.65, 1.33, 8.25], [9.06, 1.0, 1.32], [7.36, 6.13, 0.95], [0.28, 4.85, 4.1], [5.93, 0.31, 3.65], [5.77, 8.59, 5.75], [8.91, 9.48, 3.13]], "Sn": [[7.79, 5.84, 4.89], [1.25, 3.1, 3.61], [3.92, 8.62, 2.29], [1.97, 2.42, 9.51]]}}, "density": {"method": "The volume that VASP's r²SCAN+rVV10 gave after the learned potential's quench.", "known_error": "It was 4% from the measured density (root mean square) in 45 oxide glasses and dense films.", "g_per_cm3": 6.4}, "thermal_conductivity": {"method": "Calculated by the harmonic theory of Allen and Feldman, in r²SCAN+rVV10 without spin, by our plane-wave PAW DFT code. That relaxed the cell's atoms again at its volume, to 0.003 eV/Å, and found its force constants by perturbation theory, at 500 eV and Γ. They were interpolated to 4×4×4 wavevectors, with the long-ranged forces of the Born charges. A mode's diffusivity sums its couplings to the others by the heat flux, and we gave that sum's delta function a Gaussian's standard deviation of 0.99 meV, which is four spacings of the lower half of the modes. The modes have Bose–Einstein statistics, and the structure is frozen at every temperature. Anharmonicity, the long free paths of sound waves, any electrons' heat and a film's interfaces are left out.", "known_error": "It usually reads low, and it failed its check on films. For about 55 bulk oxide glasses at room temperature, it gave a median 0.8 of the measured value, and 0.65 to 1.1 for eight in ten. About a quarter of those were measured as diffusivities, which we multiplied by our own heat capacities. For 19 oxide and nitride films the median was 0.8 too, but that range was 0.5 to 1.6, and it predicted the changes between one laboratory's films no better than assuming none. In–Zn and In–Ga–Zn oxides read 0.45 to 0.75, and no oxide of Hf or Zr could be checked. Other temperatures are nearly unchecked, and the cold values can be much lower still, as Si₃N₄'s was at 100 K.", "at_300_k_w_per_m_k": 0.778, "along_x_y_and_z_at_300_k_w_per_m_k": [0.765, 0.785, 0.784], "by_temperature_w_per_m_k": {"100 K": 0.451, "150 K": 0.585, "200 K": 0.675, "250 K": 0.736, "300 K": 0.778, "400 K": 0.829, "500 K": 0.856, "600 K": 0.873}}, "dielectric_response": {"method": "Perturbation theory in r²SCAN+rVV10 by our DFT code, on a shifted 2×2×2 mesh, with the ions' part from the harmonic modes at Γ. One soft mode can dominate that part in a cell.", "known_error": "These weren't themselves checked against measurements. In 356 oxide cells both constants were a median 2% above those of a method in VASP, whose static constant erred by about 25% against measured oxides. That one was 1.6 to 1.8 times too high for five of nine films with much La or Zr, and only 0.4 to 0.6 of the four highest measured constants, those of Nb₂O₅, SrTa₂O₆, LaLuO₃ and a bismuth borate.", "electronic_dielectric_constant": 4.2, "static_dielectric_constant": 14.7, "mean_born_charges_e": {"Ga": 2.96, "In": 3.26, "O": -2.1, "Sn": 3.97}}, "notes_on_the_results": {"remarks": ["1 of the 6 melts showed Bragg peaks at first, and ended amorphous only when cooled again, faster."]}, "run_times": ["r²SCAN+rVV10 relaxation, perturbation theory with a field and Allen–Feldman sums in our DFT code (102 atoms): 646 s on 16 vCPUs (AMD EPYC)."]}